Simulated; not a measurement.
{"material": "amorphous Hf₄₆Al₄₄La₅Si₅ oxynitride with 5% N", "nominal_atomic_percent": {"Al": 16.22, "Hf": 16.96, "La": 1.84, "N": 3.16, "O": 59.97, "Si": 1.84}, "how_its_cells_were_made": "The learned potential PET-MAD-S 1.6 cooled 6 melts of about 100 atoms (starting temperature 4100 to 4400 K) at 89 to 96 K/ps, with its pressure corrected to DFT's, to 45% of their starting temperature, and then to 300 K in a few ps. VASP, in r²SCAN+rVV10 without spin, then relaxed each glass's atoms and volume at 0 K. Springs kept the hot anions from pairing. So fast a quench leaves more disorder than a real glass has, and the composition may really crystallise or unmix.", "cell": "Number 5 of 6. One cell's values scatter about the glass's.", "atoms_in_the_cell": {"Al": 16, "Hf": 17, "La": 1, "N": 3, "O": 59, "Si": 2}, "structure": {"method": "A learned potential's quench, last relaxed in r²SCAN+rVV10 by our DFT code.", "cubic_cell_side_angstrom": 10.561, "positions_angstrom": {"Al": [[3.46, 9.79, 4.97], [7.76, 5.38, 6.46], [6.16, 0.37, 3.11], [7.34, 1.69, 0.64], [5.12, 3.07, 1.9], [6.72, 5.9, 0.68], [8.9, 7.61, 9.69], [2.45, 7.76, 3.74], [7.53, 9.66, 5.3], [0.12, 6.51, 2.38], [3.26, 5.8, 2.07], [0.02, 0.26, 8.02], [6.21, 5.18, 3.3], [7.44, 0.14, 8.13], [3.94, 1.53, 10.48], [3.86, 4.62, 6.88]], "Hf": [[1.5, 2.18, 5.45], [2.6, 7.4, 6.66], [5.62, 8.01, 6.73], [9.87, 7.96, 7.0], [9.76, 4.46, 10.48], [2.84, 10.19, 1.99], [6.56, 3.4, 8.88], [2.07, 3.03, 8.67], [5.8, 9.27, 10.53], [1.41, 7.54, 10.26], [0.73, 5.3, 4.91], [1.87, 2.85, 1.97], [9.16, 2.52, 6.36], [4.35, 6.44, 9.4], [4.38, 1.14, 6.93], [5.37, 8.02, 3.06], [8.48, 7.01, 4.12]], "La": [[10.02, 10.33, 3.23]], "N": [[7.32, 0.12, 9.99], [3.78, 7.93, 5.05], [1.77, 6.21, 3.12]], "O": [[3.55, 4.08, 1.78], [7.65, 0.16, 3.99], [2.65, 7.57, 8.69], [10.26, 1.34, 5.06], [3.46, 4.57, 8.66], [2.29, 2.36, 10.53], [3.51, 8.19, 2.28], [9.02, 8.78, 5.32], [1.35, 0.98, 2.45], [5.38, 8.26, 8.8], [6.58, 8.23, 4.75], [5.5, 2.47, 10.53], [3.64, 1.49, 8.72], [0.9, 1.71, 7.53], [9.0, 8.75, 0.44], [9.35, 6.13, 5.96], [8.27, 6.09, 10.38], [1.55, 9.14, 0.81], [5.42, 3.63, 3.81], [2.9, 0.83, 5.38], [4.14, 10.28, 0.21], [7.13, 6.83, 7.15], [6.31, 9.49, 1.93], [1.64, 3.52, 3.96], [4.08, 9.71, 6.76], [5.57, 7.27, 0.56], [4.69, 6.1, 3.09], [6.7, 9.84, 6.79], [0.17, 6.22, 0.67], [0.92, 7.33, 5.59], [5.92, 5.17, 9.63], [9.74, 5.49, 3.48], [0.14, 3.76, 6.08], [8.53, 8.79, 8.35], [10.42, 7.15, 8.86], [2.97, 6.37, 0.37], [6.36, 4.47, 1.66], [4.44, 6.38, 7.24], [0.66, 9.38, 7.27], [8.93, 0.83, 7.44], [8.84, 0.77, 1.31], [9.84, 7.95, 2.94], [8.09, 4.02, 7.58], [0.12, 3.58, 1.36], [3.06, 2.96, 6.7], [5.51, 3.9, 6.52], [3.79, 1.61, 1.83], [10.22, 0.19, 9.7], [7.13, 5.47, 4.79], [4.62, 10.12, 3.61], [8.07, 3.08, 10.23], [2.46, 5.43, 6.1], [6.43, 1.79, 2.16], [0.42, 4.09, 9.08], [7.13, 6.71, 2.56], [1.95, 9.46, 3.83], [6.27, 1.6, 7.92], [5.5, 1.5, 5.24], [7.67, 2.93, 5.18]], "Si": [[8.95, 10.32, 0.03], [6.04, 3.01, 5.18]]}}, "density": {"method": "The volume that VASP's r²SCAN+rVV10 gave after the learned potential's quench.", "known_error": "It was 4% from the measured density (root mean square) in 45 oxide glasses and dense films.", "g_per_cm3": 6.55}, "thermal_conductivity": {"method": "Calculated by the harmonic theory of Allen and Feldman, in r²SCAN+rVV10 without spin, by our plane-wave PAW DFT code. That relaxed the cell's atoms again at its volume, to 0.003 eV/Å, and found its force constants by perturbation theory, at 500 eV and Γ. They were interpolated to 4×4×4 wavevectors, with the long-ranged forces of the Born charges. A mode's diffusivity sums its couplings to the others by the heat flux, and we gave that sum's delta function a Gaussian's standard deviation of 1.3 meV, which is four spacings of the lower half of the modes. The modes have Bose–Einstein statistics, and the structure is frozen at every temperature. Anharmonicity, the long free paths of sound waves, any electrons' heat and a film's interfaces are left out.", "known_error": "It usually reads low, and it failed its check on films. For about 55 bulk oxide glasses at room temperature, it gave a median 0.8 of the measured value, and 0.65 to 1.1 for eight in ten. About a quarter of those were measured as diffusivities, which we multiplied by our own heat capacities. For 19 oxide and nitride films the median was 0.8 too, but that range was 0.5 to 1.6, and it predicted the changes between one laboratory's films no better than assuming none. In–Zn and In–Ga–Zn oxides read 0.45 to 0.75, and no oxide of Hf or Zr could be checked. Other temperatures are nearly unchecked, and the cold values can be much lower still, as Si₃N₄'s was at 100 K.", "cautions": ["Some of these results are doubtful; see the notes after them."], "at_300_k_w_per_m_k": 0.811, "along_x_y_and_z_at_300_k_w_per_m_k": [0.757, 0.841, 0.835], "by_temperature_w_per_m_k": {"100 K": 0.359, "150 K": 0.517, "200 K": 0.644, "250 K": 0.74, "300 K": 0.811, "400 K": 0.904, "500 K": 0.957, "600 K": 0.989}, "notes_on_the_results": {"cautions": ["In this cell, some interpolated modes away from Γ are imaginary, and are left out.", "In this cell, halving or doubling the Gaussian changes the value at 100 K by 11%."]}}, "dielectric_response": {"method": "Perturbation theory in r²SCAN+rVV10 by our DFT code, on a shifted 2×2×2 mesh, with the ions' part from the harmonic modes at Γ. One soft mode can dominate that part in a cell.", "known_error": "These weren't themselves checked against measurements. In 356 oxide cells both constants were a median 2% above those of a method in VASP, whose static constant erred by about 25% against measured oxides. That one was 1.6 to 1.8 times too high for five of nine films with much La or Zr, and only 0.4 to 0.6 of the four highest measured constants, those of Nb₂O₅, SrTa₂O₆, LaLuO₃ and a bismuth borate.", "electronic_dielectric_constant": 3.66, "static_dielectric_constant": 15.7, "mean_born_charges_e": {"Al": 2.85, "Hf": 4.73, "La": 4.35, "N": -2.45, "O": -2.2, "Si": 3.3}}, "run_times": ["r²SCAN+rVV10 relaxation, perturbation theory with a field and Allen–Feldman sums in our DFT code (98 atoms): 571 s on 16 vCPUs (AMD EPYC)."]}